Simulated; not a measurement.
{"formula": "Sr2RhO3", "space_group": "Immm", "property": "surface energy and band edges", "of": {"face": "(1 1 0)", "terminations": ["half a plane of O, with Sr2RhO2 at 1.31 Å beneath it as cut", "half a plane of O, with Sr2RhO2 at 1.31 Å beneath it as cut"]}, "method": {"name": "r²SCAN on a slab, with HSE06 for the band edges that are marked so", "program": "dft"}, "notes": ["The cut leaves half of one plane on each side, and a face that ends in a whole plane can have very different values.", "The cut breaks 17.5 Sr–O (2.63 to 2.65 Å) and 2.9 Rh–O (1.90 to 1.94 Å) bonds per nm², for the two new faces together.", "The slab's two sides end in the same planes, but their atoms may lie differently, so its energy and stress are their means, and any pair of numbers has one for each.", "The slab is bare and stoichiometric. A learned potential (PET-OMat) chose its cut and starting positions, from which r²SCAN relaxed it, with its middle held.", "The remaining notes are on the crystal's structure and ground state.", "r²SCAN can choose the wrong magnetic order, or give one to a crystal that really has none."], "caution": "Some of these results are doubtful; see the notes after them.", "values": {"mean_surface_energy_J_per_m2": null, "ionisation_energy_eV": null, "electron_affinity_eV": null}, "structure": {"cell": {"a": 3.61, "b": 3.837, "c": 12.987}, "sites": [["Sr", "4i", 0, 0, 0.3511], ["Rh", "2a", 0, 0, 0], ["O", "2d", 0.5, 0, 0.5], ["O", "4i", 0, 0, 0.1609]], "relaxed_in": "r²SCAN", "starting_structure": "a calculated one from the Alexandria database", "slab": {"atoms": 144, "thickness_A": 15.8, "surface_cell": {"a": 7.01, "b": 19.55, "gamma": 92.7}}}, "ground_state": {"method": "r²SCAN", "program": "dft", "energy_above_hull_meV_per_atom": 14, "magnetic_order": "antiferromagnetic"}, "notes_on_the_results": {"notes": ["Those differ slightly, which adds to the error of any difference between the runs, and can by itself fail a check.", "The slab, or the cell that it's set against, may not have kept the crystal's state of spins and orbitals. So its figures are unreliable, and none is given as a value.", "The remaining notes are on the crystal's structure and ground state.", "In its magnetic order, a distortion shifts atoms by up to 0.02 Å, which is averaged out in the structure that is given.", "Without a U, the gap in r²SCAN of a compound with moments on an open d shell can be several times too narrow.", "The ground state leaves out spin–orbit coupling, which is strong on Rh, and can change or remove the moments, and with them the order and any gap."], "on_the_method": {"known_error": "None applies, since it gives no value."}}, "run_times": {"this_property": ["The learned potential PET-OMat, first guess at the structure, which DFT may not use (24 atoms): 14 s on 4 vCPUs (Intel Xeon).", "The learned potential PET-OMat, screening and relaxations of candidate slabs, 4 runs: from 61 s (at most 96 atoms, 1 face) to 3.6 min (at most 200 atoms, 5 faces) on 16 vCPUs, summing to 8.9 min.", "r²SCAN relaxation in a fixed cell, 6 runs (spin-polarised, cell with vacuum): from 44 s (48 atoms, 14 k-points, 4 steps) to 11 min (144 atoms, 8 k-points, 7 steps) on 16 vCPUs, summing to 29 min.", "r²SCAN single point, 16 runs (spin-polarised): from 23 s (24 atoms, 80 k-points) to 8.2 min (144 atoms, 8 k-points, cell with vacuum) on 16 vCPUs, summing to 40 min.", "r²SCAN single point with band energies, 5 runs (spin-polarised): from 11 s (24 atoms, 100 k-points, bands at 1 k-point) to 15 min (144 atoms, 8 k-points, bands at 11 k-points, cell with vacuum) on 16 vCPUs, summing to 33 min.", "r²SCAN single point with band energies (24 atoms, 24 k-points, bands at 1 k-point, spin-polarised): 16 s on 4 vCPUs (AMD EPYC).", "HSE06 single point with band energies, 2 runs (24 atoms, 24 k-points, bands at 7 k-points, spin-polarised): 64 s to 2.3 min each on 16 vCPUs (AMD EPYC).", "PBEsol+U single point, 2 runs (24 atoms, 12 k-points, spin-polarised): 16 to 18 s each on 4 vCPUs (AMD EPYC).", "PBEsol+U search for the lowest filling of the orbitals (24 atoms, 12 k-points, spin-polarised, light settings): 8.3 min on 4 vCPUs (AMD EPYC).", "HSE06 single point, 3 runs (spin-polarised, cell with vacuum): from 13 min (48 atoms, 10 k-points) to 25 min (96 atoms, 3 k-points) on 16 vCPUs (AMD EPYC), summing to 53 min.", "HSE06 single point (72 atoms, 6 k-points, spin-polarised, cell with vacuum): 23 min on 32 vCPUs (Intel Xeon).", "r²SCAN single point (144 atoms, 8 k-points, spin-polarised, cell with vacuum): 52 min on 32 vCPUs (AMD EPYC).", "r²SCAN relaxation in a fixed cell (96 atoms, 8 k-points, spin-polarised, cell with vacuum, 10 steps): 4.2 h on 16 vCPUs (AMD EPYC).", "r²SCAN relaxation in a fixed cell (144 atoms, 8 k-points, spin-polarised, cell with vacuum, 12 steps): 7.0 h on 32 vCPUs (Intel Xeon).", "Together these used 377 vCPU-hours.", "These runs were for 4 cuts of its faces together."]}}